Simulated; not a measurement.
{"formula": "C10H8Br2CdCl2N2", "space_group": "P2_1/c", "property": "effective masses", "method": {"name": "r²SCAN+rVV10 without spin–orbit coupling or phonons, as the bare bands' conductivity masses, averaged over each edge's carriers at 300 K", "program": "The DFT code and BoltzTraP2 26.3.1"}, "notes": ["A carrier's mass is the harmonic mean over directions.", "The distance to the next band is the least at one k-point, among the states within 0.1 eV of the edge.", "Spin–orbit coupling splits a degenerate valence top, and can make the holes' density-of-states mass lighter.", "Coordinates of k are in the reciprocal axes of the conventional cell.", "The remaining notes are on the crystal's structure and ground state.", "The gap in r²SCAN+rVV10 is typically 20 to 30% too narrow, by our tests."], "caution": "Some of these results are doubtful; see the notes after them.", "values": {"electron_mass_mₑ": 5.1, "electron_masses_by_direction_mₑ": {"at 13° from the normal to the ab plane": 3.3, "at 13° from a": 3.9, "along b": 38}, "electron_density_of_states_mass_mₑ": 5.7, "effective_density_of_conduction_states_at_300_K_per_cm3": 3.4e+20, "conduction_bottom_at": "zone-boundary point k = (0.5, 0, 0)", "distance_to_the_next_conduction_band_eV": 0.0, "hole_mass_mₑ": 4.0, "hole_masses_by_direction_mₑ": {"at 5° from a": 1.8, "at 5° from the normal to the ab plane": 8.1, "along b": 18}, "hole_density_of_states_mass_mₑ": 7.0, "effective_density_of_valence_states_at_300_K_per_cm3": 4.6e+20, "valence_top_at": "zone-boundary point k = (0, 0.5, 0.5)", "distance_to_the_next_valence_band_eV": 0.0}, "structure": {"cell": {"a": 3.807, "b": 14.414, "c": 11.697, "beta": 89.98}, "sites": [["N", "4e", 0.0085, 0.159, 0.952], ["H", "4e", 0.0126, 0.0813, 0.3692], ["H", "4e", 0.2404, 0.6997, 0.2616], ["H", "4e", 0.2336, 0.6333, 0.7019], ["H", "4e", 0.2495, 0.1964, 0.1032], ["Cd", "2a", 0, 0, 0], ["C", "4e", 0.0108, 0.154, 0.3925], ["C", "4e", 0.1276, 0.7205, 0.1806], ["C", "4e", 0.1248, 0.687, 0.6479], ["C", "4e", 0.1416, 0.2222, 0.0236], ["C", "4e", 0.1442, 0.1842, 0.4964], ["Br", "4e", 0.324, 0.0992, 0.6046], ["Cl", "4e", 0.5009, 0.5311, 0.3461]], "relaxed_in": "r²SCAN+rVV10", "starting_structure": "a measured one from the Crystallography Open Database"}, "ground_state": {"method": "r²SCAN+rVV10", "program": "dft", "energy_above_hull_meV_per_atom": 303, "magnetic_order": "none"}, "notes_on_the_results": {"notes": ["Two bands meet at the valence top.", "HSE06 puts the valence top near k = (0.2, 0, 0), so the holes' masses may differ from these."], "on_the_method": {"known_error": "We have no test on bands as narrow as its electrons' and holes', whose masses depend strongly on the functional, and whose real carriers often hop as small polarons."}}, "run_times": {"this_property": ["r²SCAN+rVV10 single point with band energies, 5 runs (50 atoms, 20 k-points): from 18 s (bands at 38 k-points) to 52 s (bands at 320 k-points) on 16 vCPUs (AMD EPYC), summing to 3.5 min.", "BoltzTraP2, band interpolation and Boltzmann transport (50 atoms, 12 bands, 430 irreducible k-points): 4 s on 4 vCPUs (AMD EPYC).", "Together these used 56 vCPU-minutes."]}}